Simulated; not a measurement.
{"formula": "Co2Sn3Te3", "space_group": "R-3", "property": "surface energy and band edges", "of": {"face": "(1 0 -1 1)", "termination": "half a plane of Sn2Te2, with SnTe2 at 1.45 Å beneath it as cut"}, "method": {"name": "r²SCAN on a slab, with HSE06 for the band edges that are marked so", "program": "dft", "known_error": "In our tests on ten faces, ionisation energies were on average 0.4 eV off in HSE06 and 0.8 in r²SCAN, and up to 1.1 and 1.7 too low (MgO), and seven faces' affinities 0.3 and 0.4 eV off on average, and up to 0.9 and 1.2; the surface energy is untested."}, "notes": ["The slab has no spin, so any moment that Co would take up at the face is left out.", "The band edges given are the crystal's own.", "The surface stress is rough: in our test on one face of a metal, it went from 0.8 to 1.9 N/m with the mesh and the thickness.", "The cut leaves half of one plane on each side, and a face that ends in a whole plane can have very different values.", "The cut breaks 7.2 Sn–Te (2.93 to 3.12 Å), 2.4 Co–Sn (2.51 Å) and 2.4 Co–Te (2.56 Å) bonds per nm², for the two new faces together.", "The slab is bare and stoichiometric. A learned potential (PET-OMat) chose its cut and starting positions, from which r²SCAN relaxed it, with its middle held. A reconstruction may have been missed.", "The values leave out spin–orbit coupling."], "caution": "Some of these results are doubtful; see the notes after them.", "values": {"surface_energy_J_per_m2": 0.86, "ionisation_energy_eV": 4.9, "electron_affinity_eV": 4.17, "ionisation_energy_hse06_eV": 5.08, "electron_affinity_hse06_eV": 4.01, "work_function_eV": 4.81, "gap_at_face_eV": 0.0, "tensile_surface_stress_averaged_over_directions_N_per_m": 0.1, "outer_atoms_move_out_from_slab_middle_A": {"Te": 0.15, "Sn": 0.08}}, "structure": {"cell": {"a": 12.929, "c": 15.806}, "sites": [["Co", "6c", 0, 0, 0.2478], ["Co", "18f", 0.0007, 0.4986, 0.7538], ["Sn", "18f", 0.0047, 0.1635, 0.661], ["Sn", "18f", 0.0508, 0.2687, 0.9483], ["Te", "18f", 0.0115, 0.8376, 0.8341], ["Te", "18f", 0.0558, 0.4505, 0.1049]], "relaxed_in": "r²SCAN", "starting_structure": "a calculated one from the Materials Project", "slab": {"atoms": 96, "thickness_A": 27.4, "surface_cell": {"a": 9.14, "b": 9.14, "gamma": 90.1}}}, "ground_state": {"method": "r²SCAN", "program": "dft", "energy_above_hull_meV_per_atom": 0, "magnetic_order": "none"}, "notes_on_the_results": {"notes": ["The face has states of its own at the Fermi level. Moments or a larger reconstruction could open a gap and lower the energy.", "HSE06 was run on a mesh that is coarse for a slab with no gap, so its band edges are less sure.", "Another cut of this face, which the learned potential puts about as low or lower, wasn't calculated to the end or failed a check.", "The remaining notes are on the crystal's structure and ground state.", "Without spin–orbit coupling, a narrow gap in r²SCAN of a compound of Sb, Te, Hg or Tl can be too wide as well as too narrow."]}, "run_times": {"this_property": ["The learned potential PET-OMat, first guess at the structure, which DFT may not use (32 atoms): 12 s on 4 vCPUs (AMD EPYC).", "The learned potential PET-OMat, screening and relaxations of candidate slabs, 3 runs (at most 128 atoms): from 2.4 min (1 face) to 9.0 min (15 faces) on 16 vCPUs, summing to 14 min.", "r²SCAN single point, 32 runs: from 17 s (32 atoms, 4×4×4 k-mesh) to 20 min (192 atoms, 6 k-points, cell with vacuum) on 16 vCPUs, summing to 2.5 h.", "r²SCAN single point, 2 runs (192 atoms, 15 k-points, cell with vacuum): 19 to 20 min each on 32 vCPUs (Intel Xeon).", "r²SCAN relaxation in a fixed cell, 14 runs (cell with vacuum): from 94 s (64 atoms, 9 k-points, 6 steps) to 11 min (96 atoms, 12 k-points, 8 steps) on 16 vCPUs, summing to 63 min.", "r²SCAN relaxation in a fixed cell (192 atoms, 6 k-points, cell with vacuum, 5 steps): 7.8 min on 32 vCPUs (AMD EPYC).", "r²SCAN single point with band energies, 4 runs: from 11 s (32 atoms, 3×3×3 k-mesh, bands at 1 k-point) to 12 min (96 atoms, 30 k-points, bands at 14 k-points, cell with vacuum) on 16 vCPUs (AMD EPYC), summing to 19 min.", "r²SCAN single point with band energies (192 atoms, 15 k-points, bands at 10 k-points, cell with vacuum): 22 min on 32 vCPUs (Intel Xeon).", "HSE06 single point with band energies (32 atoms, 2×2×2 k-mesh, bands at 5 k-points): 42 s on 32 vCPUs (AMD EPYC).", "HSE06 single point (32 atoms, 2×2×2 k-mesh): 5.3 min on 16 vCPUs (Intel Xeon).", "HSE06 single point, 4 runs (64 atoms, cell with vacuum): from 13 min to 17 min (both of those: 6 k-points) on 16 vCPUs, summing to 60 min.", "Together these used 120 vCPU-hours.", "These runs were for 7 cuts of its faces together."]}}